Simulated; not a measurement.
{"formula": "KIrIn3", "space_group": "Pm-3m", "property": "optical response and colour of a metal", "method": {"name": "r²SCAN", "program": "dft", "known_error": "In our tests on 21 metals, its reflectance near 633 nm missed the measured one by 4 percentage points in the median, but by 19 to 28 in copper, TiN and AuAl₂, and in an earlier test by 38 in VN."}, "notes": ["The spectrum is that of independent particles, without local fields or spin–orbit coupling. The free electrons' damping isn't calculated, but taken as 0.1 eV. The transitions between bands are smeared by 0.1 eV, and their lifetimes, which would smooth peaks and dips, are left out.", "A reflectance is a flat surface's at normal incidence, and the colour is that of its mirror reflection in daylight. They and ε are means over polarisations. The film is free-standing and has that mean ε, and the sunlight is AM1.5G. The sphere is far smaller than the wavelength, and a value for a range is a mean over photon energy. The dip is the lowest clear local minimum from 390 to 750 nm, and its place is only rough.", "The lowest plasmon is taken as the first energy at which ε₁ rises through zero with an ε₂ under 2, or under 5 if that zero is sharp. The strongest peak of energy loss can lie far higher. Over 8 eV ε₁ often grazes zero, so the plasmon can be many eV wide, and another zero could have counted. Its energy hasn't been tested against measurement."], "values": {"unscreened_plasma_energy_of_free_electrons_eV": 2.79, "lowest_plasmon_eV": 10.61, "interband_onset_eV": null, "reflectance_percent": {"450 nm": 48, "550 nm": 45, "633 nm": 44, "650 nm": 43}, "permittivity_at_633_nm": {"ε1": 16, "ε2": 13}, "dip_in_reflectance": {"wavelength_nm": 390, "reflectance_percent": 40}, "interband_ε2": {"0.5 eV": 2.5, "0.75 eV": 1.9, "1 eV": 1.6, "1.25 eV": 0.71, "1.5 eV": 3.8, "2 eV": 14, "3 eV": 12, "5 eV": 4.8}, "colour_CIELAB": {"L*": 73, "a*": -1, "b*": -2, "C*": 2}, "sunlight_absorbed_by_an_opaque_piece_percent": 60, "daylight_through_a_10_nm_film_percent": 25, "absorption_of_a_small_sphere_in_water_um2_per_um3": {"400 to 700 nm": 11, "700 to 1350 nm": 2.0}, "mean_interband_ε2_from_800_to_2500_nm": 1.8}, "structure": {"cell": {"a": 5.206}, "sites": [["K", "1a", 0, 0, 0], ["Ir", "1b", 0.5, 0.5, 0.5], ["In", "3c", 0, 0.5, 0.5]], "relaxed_in": "r²SCAN", "starting_structure": "a calculated one from the Open Quantum Materials Database"}, "ground_state": {"method": "r²SCAN", "program": "dft", "energy_above_hull_meV_per_atom": 0, "magnetic_order": "none"}, "notes_on_the_results": {"notes": ["The mean ε₁ first rises through zero at 0.79 eV, but with an ε₂ of 3.6 that is too damped to count as a plasmon. With such a loss a zero counts only if its width is under a fifth of its energy, and this one's width is 0.21 eV, which depends on the assumed damping. The lowest zero that is sharp, or has little loss, is the plasmon at 10.61 eV.", "Up to 8 eV, the mean ε₂ of the transitions between bands has local peaks of 19 at 2.6 eV, 19 at 3.4 eV and 3.7 at 5.8 eV. It is already over 1 at 0.3 eV, the lowest energy that is looked at, so no onset is given. But it falls under 1 higher up. Counting only energies below 5 eV, it stays there longest from 1.14 eV, and that stretch ends at 1.35 eV. A clear window, in which it stays under 1 just above the plasmon, is looked for only where the plasmon lies under 5 eV.", "Between 0.5 and 5 eV, a small sphere of it in water absorbs with its most prominent peak at 0.72 eV, where its cross-section for each volume is 19 μm² per μm³ and ε is −2.8 + 3.9i. By 5 eV that cross-section has risen further, to 107. The sphere's plasmon needs ε₁ near −3.5 and a small ε₂."]}, "run_times": {"this_property": ["r²SCAN single point with independent-particle optics (5 atoms, 500 k-points, 79 bands, k·p interpolation between the k-points): 43 s on 4 vCPUs (Intel Xeon)."]}}